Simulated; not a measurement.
{"formula": "RbLiHfSe3", "space_group": "Cmcm", "property": "Bader charges", "method": {"name": "r²SCAN+rVV10, with Bader's analysis of the density", "program": "our DFT code", "known_error": "In our tests on over 100 crystals, our DFT code's and VASP's mean charges of an element differed by 0.01 e in the median, and by about 0.3 e at most, in perchlorates, where our DFT code's match a calculation with all the electrons."}, "notes": ["Sites are numbered by element in the order of the structure's list, and are given only where an element's atoms differ by 0.05 e or more.", "A Bader charge is not an oxidation state: in a salt it's usually smaller, and in an alloy it also counts how the atoms share the space.", "Our own script averages the atoms' charges, and gives any maximum of the density on a bond between two like atoms of a non-metal or metalloid to those atoms.", "The values leave out spin–orbit coupling.", "The remaining notes are on the crystal's structure and ground state.", "The gap in r²SCAN+rVV10 is typically 20 to 30% too narrow, by our tests.", "With spin–orbit coupling a gap in r²SCAN+rVV10 is usually too narrow, so it needn't be nearer the real one than the gap without."], "values": {"mean_charges_e": {"Rb": 0.81, "Li": 0.86, "Hf": 2.12, "Se": -1.26}, "charges_of_unlike_sites_e": {"Se1": -1.31, "Se2": -1.24}, "mean_basin_volumes_Å3": {"Rb": 27.0, "Li": 3.2, "Hf": 13.5, "Se": 35.6}}, "structure": {"cell": {"a": 3.925, "b": 14.808, "c": 10.356}, "sites": [["Rb", "4c", 0, 0.2588, 0.25], ["Li", "4c", 0, 0.5425, 0.25], ["Hf", "4a", 0, 0, 0], ["Se", "4c", 0, 0.9463, 0.25], ["Se", "8f", 0, 0.3788, 0.543]], "relaxed_in": "r²SCAN+rVV10", "starting_structure": "a calculated one, made by putting other elements into a structure from the Materials Project or the Crystallography Open Database and relaxing it with the learned potential PET-OMat"}, "ground_state": {"method": "r²SCAN+rVV10", "program": "our DFT code", "energy_above_hull_meV_per_atom": 0, "magnetic_order": "none"}, "run_times": {"this_property": ["Our DFT code, r²SCAN+rVV10 single point with Bader charges (12 atoms, 144 k-points): 20 s on 4 vCPUs (AMD EPYC)."]}}